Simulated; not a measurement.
{"what": "the F 1s, Hf 4f, Al 2p and O 1s XPS lines at a defect", "defect": "a vacancy of O", "passivant": "F", "place": "0.1 Å into the amorphous Al₂O₃ from interface 1, amorphous HfO₂ under amorphous Al₂O₃", "stack": "amorphous HfO₂ on amorphous Al₂O₃", "series": ["XPS lines: the passivants of one O vacancy (at O88, a vacancy of O) in a stack of amorphous HfO₂ on amorphous Al₂O₃, by the passivant"], "model": "The clean cell has 250 atoms and is 11.0 × 11.0 Å in the plane. It repeats 12 Å of amorphous HfO₂ and 11 Å of amorphous Al₂O₃, with no vacuum. The periodic stack has 12 Å of amorphous HfO₂ and 11 Å of amorphous Al₂O₃, with two abrupt interfaces and no hydrogen. Both glasses were melted and quenched together, with walls to keep their cations from mixing, on the learned potential NEP89, and then annealed on the learned potential PET-MAD, while a restraint kept the layers from polarising along the normal. This one was chosen from 8 that r²SCAN relaxed, by their energies, gaps, built-in fields and odd coordinations. r²SCAN aged it by keeping whichever of 210 local disturbances lowered it, and relaxed its atoms and its period at a fixed area. It is one model of many possible local structures.", "method": "XPS binding energies by ΔSCF in VASP 6.6.1, with plane waves to 420 eV and PAW potentials, in the screened hybrid HSE06, the meta-GGA r²SCAN and the GGA PBEsol, each self-consistent. A binding energy is the total energy with one core electron taken from one atom, less the ground state's, with the atoms held. The valence electrons relax about the hole. The hole is spherical and has no spin, and the other core electrons are frozen, so there are no multiplets, spin–orbit splittings, satellites or widths. The structures were relaxed beforehand in our DFT code's HSE06. The runs have the one k-point (¼, ¼, ¼). The electron leaves the cell, and the hole's periodic images are removed by this study's own solution of Komsa and Pasquarello's model, with the layers' calculated optical permittivities. That leaves a lone hole at its nearest interface, with the thick layer on each side going on for ever, and with any layer of under 8.5 Å between them as it is. No layer has free carriers. The defect has the lowest form that a search found near its site, from starts that were built by rule or proposed by learned potentials. It's named as it was built, and its bonds show what it became. Only a few of the added and near atoms have a hole. Most near ones were picked for a bond to an added atom or for the largest change of their potential in our DFT code, so they aren't typical. Each charge has the spin that a search for lower electronic states found in our DFT code, and keeps it with the hole. Of the charges that stayed at the defect, those given are up to three that HSE06 has lowest as the Fermi level crosses the gap of amorphous HfO₂, with the one at its top, and the neutral one of a bare O vacancy. None under −4 was tried, and those over +4 only for some impurities and added protons. The defect's own images are removed by that model too, with static permittivities, and its cell is lined up with the clean stack at the far atoms. The PAW files are Al_GW, F, Hf_sv_GW and O. VASP's warning from BRMIX comes once, as a charged cell's run starts from neutral atoms' densities, and is harmless there. Where mixing didn't settle, a run went on by direct minimisation, and any error from FEXCP is that first try's.", "known_errors": "Against measurements, this study's HSE06 values (r²SCAN's at metals) were off on average by 0.32 eV (28.4%) in 55 shifts of atoms at interfaces or defects (with the right sign in 50 of the 51 of 0.3 eV or more), 0.33 eV (12.1%) in 16 shifts between layers (with the right sign in 16 of the 16 of 0.3 eV or more) and 0.42 eV (42% of a typical shift of 1 eV) in 38 lines counted from another element's or from a metal's Fermi level. Our marks are 25% with nine right signs in ten for each of the first two groups, and 0.5 eV for the third. By those, the first misses. Without GeO₂'s values, whose miss led us to change Ge's PAW file, the first group was 0.29 eV (26.6%) off, and the first misses. 49 more measured values have no calculated one. A measured peak's assignment to a bonding is itself often inferred, and some were measured on another shell, as Ga's and Ge's 3d. Of the shifts in the first two groups, O's 12 were 0.50 eV (32.1%) off. As a test of the frozen core, HSE06's shifts between gas molecules were set against all-electron ΔSCF in PySCF: F 1s was, on average over 9 shifts, 0.05 eV (3%) off, mostly too large; Hf 4f was, on average over 3 shifts, 0.29 eV (21%) too large; Al 2p was, on average over 2 shifts, 0.15 eV (12%) off; O 1s was, on average over 15 shifts, 0.02 eV (1%) off. In r²SCAN, a cell of twice the area moved six shifts in three clean stacks by up to 0.04 eV (4% of a shift of 1 eV), and a 4 × 4 mesh of k-points by up to 0.01. A shift between two layers includes this model's interface dipole. Its error can only be judged from the band offsets, which have the functional's own error too. In our DFT code's HSE06 its barrier for electrons from amorphous HfO₂ into amorphous Al₂O₃, as a mean over its interfaces, is 0.35 eV (126%) under the difference of their measured barriers on Si, and has the opposite sign, so which side's band edge is the higher is probably wrong here. Over this study's defects the size checks average 0.02, 0.03 and 0.07 eV at charges 0, ±1 and ±2 (about 9, 3 and 6% of the initial-state changes), though far-reaching forms have none. At ±3 and ±4, where few have one, the correction for the defect's images averages 0.4 eV (25%). No higher charge has one, so those are the least sure. ", "notes": ["With the defect in charge +1, Al131 lies 1.6 Å from its own site in the clean stack; 6 bonds beyond the defect's own atoms have formed or broken, so the changes include a rearrangement of the stack."], "conventions": "A shift is positive where the binding energy is higher, and counts from a layer's mean line in the clean stack: Hf 4f and O 1s from that of the amorphous HfO₂ and Al 2p and O 1s from that of the amorphous Al₂O₃. A mean line is that of the layer's regular inner atoms, with their mean initial state and the mean screening of up to three of them. A shift's initial-state part is that of the core's Kohn–Sham level in the ground state, and its final-state part is the rest, which comes from how the hole is screened. Where both layers have an element, each atom's shift counts from the layer in which it lies. No shift between the two layers is given, since this model's interface dipole is probably far from a real stack's. Each binding energy is calculated as a difference from the same line in a gas, and put on an absolute scale by the measured F 1s at 694.23 eV in HF (as given in Huang, J. Chem. Theory Comput., 20, 7990, 2024), Al 2p at 79.33 eV in Al(C₅H₇O₂)₃ (as given in Schaaf, Lawrence Berkeley Laboratory preprint LBL-4176, 1975, on an old scale that is probably about 0.2 eV low) and O 1s at 539.9 eV in H₂O (as given in Huang, J. Chem. Theory Comput., 20, 7990, 2024). A shift uses no measured value. The valence edge of amorphous HfO₂ is its bulk's, at the layer's middle in the clean stack, in each functional's own bands, and a crystal's includes spin–orbit coupling. Its distance from this cell's last filled level is our DFT code's, with r²SCAN's for PBEsol. A measurement from the Fermi level is higher by that level's height over the edge. An IAO charge is an atom's charge in our DFT code's intrinsic atomic orbitals, in HSE06, without the hole. Atoms keep their numbers in the clean stack. A depth counts from the plane that divides two layers, which an interface's own atoms can lie on either side of. Interface 1 is amorphous HfO₂ under amorphous Al₂O₃. Interface 2 is amorphous HfO₂ over amorphous Al₂O₃. Added atoms follow the last. A change is an atom's binding energy with the defect, less its own in the clean stack. Places in Å count from the defect's centre, with z across the layers.", "mean_lines_of_the_clean_stack": [{"line": "Hf 4f", "layer": "amorphous HfO₂", "inner_atoms": 21, "of_which_a_hole_counts_in_the_mean": 3, "shift_eV": "the zero", "Hf 4f binding energy from the valence edge of amorphous HfO₂, less that of gaseous HfF₄ from the vacuum, eV": {"HSE06": -11.55, "r²SCAN": -10.76, "PBEsol": -10.48}, "standard_deviation_of_their_initial_state_shifts_in_PBEsol_eV": 0.24, "slope_of_the_layer's_initial_state_shifts_along_z_in_PBEsol_eV_per_nm": 0.04, "part of the line that is screening by the other layers, in the continuum model, eV": 0.04}, {"line": "O 1s", "layer": "amorphous HfO₂", "inner_atoms": 39, "of_which_a_hole_counts_in_the_mean": 3, "shift_eV": "the zero", "O 1s binding energy from the valence edge of amorphous HfO₂, eV": {"HSE06": 527.45, "r²SCAN": 528.19, "PBEsol": 528.61}, "standard_deviation_of_their_initial_state_shifts_in_PBEsol_eV": 0.29, "slope_of_the_layer's_initial_state_shifts_along_z_in_PBEsol_eV_per_nm": 0.04, "part of the line that is screening by the other layers, in the continuum model, eV": 0.04}, {"line": "Al 2p", "layer": "amorphous Al₂O₃", "inner_atoms": 23, "of_which_a_hole_counts_in_the_mean": 3, "shift_eV": "the zero", "Al 2p binding energy on a scale that puts the mean O 1s line of the amorphous Al₂O₃ at 531 eV, eV": {"HSE06": 74.7, "r²SCAN": 74.63, "PBEsol": 74.56}, "standard_deviation_of_their_initial_state_shifts_in_PBEsol_eV": 0.25, "slope_of_the_layer's_initial_state_shifts_along_z_in_PBEsol_eV_per_nm": -0.36, "part of the line that is screening by the other layers, in the continuum model, eV": -0.05}, {"line": "O 1s", "layer": "amorphous Al₂O₃", "inner_atoms": 39, "of_which_a_hole_counts_in_the_mean": 3, "shift_eV": "the zero", "standard_deviation_of_their_initial_state_shifts_in_PBEsol_eV": 0.45, "slope_of_the_layer's_initial_state_shifts_along_z_in_PBEsol_eV_per_nm": -0.36, "part of the line that is screening by the other layers, in the continuum model, eV": -0.07}], "the_same_atoms_in_the_clean_stack": [{"atom": "Hf13", "place": "1.4 Å into the amorphous HfO₂ from interface 1", "bonds_angstrom": {"O88": 2.063, "O83": 2.075, "O118": 2.11, "O74": 2.165, "O216": 2.172, "O44": 2.215, "O66": 2.251}, "iao_charge": 1.6, "Hf 4f shift, eV": {"HSE06": 0.14, "r²SCAN": 0.15, "PBEsol": 0.14}, "parts_of_PBEsol's_shift_eV": {"initial_state": 0.07, "final_state": 0.07}}, {"atom": "Al131", "place": "0.1 Å into the amorphous Al₂O₃ from interface 1", "bonds_angstrom": {"O82": 1.728, "O88": 1.757, "O247": 1.783, "O228": 1.801}, "iao_charge": 1.29, "Al 2p shift, eV": {"HSE06": -0.44, "r²SCAN": -0.47, "PBEsol": -0.43}, "parts_of_PBEsol's_shift_eV": {"initial_state": -0.21, "final_state": -0.22}}, {"atom": "O82", "place": "1.1 Å into the amorphous HfO₂ from interface 1", "bonds_angstrom": {"Al131": 1.728, "Hf22": 2.092, "Hf8": 2.286}, "bond_angles_degrees": [93, 115, 148], "iao_charge": -0.86, "O 1s shift, eV": {"HSE06": 0.32, "r²SCAN": 0.33, "PBEsol": 0.28}, "parts_of_PBEsol's_shift_eV": {"initial_state": -0.15, "final_state": 0.43}}], "with_the_defect": [{"charge": "+1", "net_spin_moment_mu_B": 0, "Fermi levels at which our DFT code's HSE06 has it lowest of the charges that stayed at the defect, in eV over the valence edge of amorphous HfO₂ where that layer comes nearest, in a gap of 5.55 eV": [0.0, 5.55], "place": "0.1 Å into the amorphous Al₂O₃ from interface 1", "new_bonds_angstrom": {"Hf8–O90": 2.27, "Hf13–F251": 2.12, "O115–Al126": 2.17, "O116–Al131": 1.86, "Al124–F251": 1.91, "Al131–O221": 2.1}, "broken_bonds_angstrom": {"Hf8–O82": 3.4, "O116–Al123": 2.36}, "atoms_with_a_hole": [{"atom": "F251", "which": "added", "place": "0.1 Å into the amorphous Al₂O₃ from interface 1", "bonds_angstrom": {"Al124": 1.909, "Hf13": 2.119}, "bond_angles_degrees": [139], "iao_charge": -0.49, "F 1s binding energy on a scale that puts the mean O 1s line of the amorphous Al₂O₃ at 531 eV, eV": {"HSE06": 685.17, "r²SCAN": 685.23, "PBEsol": 685.1}}, {"atom": "Hf13", "which": "bonded to the added F", "place": "1.5 Å into the amorphous HfO₂ from interface 1", "bonds_angstrom": {"O83": 2.05, "O118": 2.083, "O216": 2.104, "F251": 2.119, "O74": 2.148, "O66": 2.198, "O44": 2.269}, "iao_charge": 1.63, "Hf 4f shift, eV": {"HSE06": 0.53, "r²SCAN": 0.53, "PBEsol": 0.49}, "parts_of_PBEsol's_shift_eV": {"initial_state": 0.39, "final_state": 0.1}, "change_eV": {"HSE06": 0.39, "r²SCAN": 0.38, "PBEsol": 0.35}, "parts_of_PBEsol's_change_eV": {"initial_state": 0.33, "final_state": 0.02}}, {"atom": "Al131", "which": "3.3 Å from the defect's centre", "place": "0.9 Å into the amorphous Al₂O₃ from interface 1", "bonds_angstrom": {"O82": 1.714, "O247": 1.769, "O228": 1.851, "O116": 1.86, "O221": 2.104}, "iao_charge": 1.27, "Al 2p shift, eV": {"HSE06": -0.38, "r²SCAN": -0.39, "PBEsol": -0.39}, "parts_of_PBEsol's_shift_eV": {"initial_state": -0.17, "final_state": -0.22}, "change_eV": {"HSE06": 0.06, "r²SCAN": 0.08, "PBEsol": 0.04}, "parts_of_PBEsol's_change_eV": {"initial_state": 0.04, "final_state": 0.0}}, {"atom": "O82", "which": "3.2 Å from the defect's centre", "place": "0.4 Å into the amorphous HfO₂ from interface 1", "bonds_angstrom": {"Al131": 1.714, "Hf22": 1.946}, "bond_angles_degrees": [152], "iao_charge": -0.84, "O 1s shift, eV": {"HSE06": -0.55, "r²SCAN": -0.51, "PBEsol": -0.53}, "parts_of_PBEsol's_shift_eV": {"initial_state": -0.93, "final_state": 0.4}, "change_eV": {"HSE06": -0.88, "r²SCAN": -0.84, "PBEsol": -0.81}, "parts_of_PBEsol's_change_eV": {"initial_state": -0.78, "final_state": -0.03}}], "near_atoms_angstrom": {"F251": [0.0, 0.0, 0.0], "Al124": [0.0, 0.15, 1.9], "Hf13": [1.37, -0.3, -1.59], "O232": [0.73, 1.88, 1.46], "O74": [1.93, -1.57, 0.06], "O228": [-1.75, 0.17, 1.88], "O220": [0.35, -1.56, 2.22], "O118": [0.14, 1.09, -2.52], "O66": [2.21, 1.66, -1.02], "O83": [0.63, -2.16, -2.04], "O244": [-1.78, -2.44, 0.65], "Al158": [2.42, 1.88, 0.71], "Al134": [-0.84, 2.94, 0.89], "O82": [-3.16, -0.42, -0.47], "Al131": [-3.07, 0.79, 0.74], "O247": [-2.36, 2.29, 0.12], "Al132": [-0.17, -3.08, 1.3]}, "PBEsol's initial-state changes of the near atoms' lines, with no hole, eV": {"Al124 2p": 0.19, "Hf13 4f": 0.33, "O232 1s": 0.25, "O74 1s": 0.12, "O228 1s": 0.04, "O220 1s": 0.12, "O118 1s": 0.14, "O66 1s": 0.16, "O83 1s": 0.12, "O244 1s": -0.52, "Al158 2p": 0.32, "Al134 2p": 0.07, "O82 1s": -0.78, "Al131 2p": 0.04, "O247 1s": 0.09, "Al132 2p": -0.08}}], "agreement_of_the_functionals_on_the_changes": {"margin": 0.1, "all methods": {"on_each_atom's_sign": {"agree": 2, "disagree": 0, "too_close_to_tell": 1}, "on_each_pair's_order": {"agree": 3, "disagree": 0}}, "r²SCAN against HSE06": {"on_each_atom's_sign": {"agree": 2, "disagree": 0, "too_close_to_tell": 1}, "on_each_pair's_order": {"agree": 3, "disagree": 0}, "mean_difference": 0.0167, "mean_absolute_difference_as_percent_of_the_mean_size": 5.3, "mean_absolute_difference_in_changes_between_atoms_as_percent_of_their_mean_size": 3.9}, "PBEsol against HSE06": {"on_each_atom's_sign": {"agree": 2, "disagree": 0, "too_close_to_tell": 1}, "on_each_pair's_order": {"agree": 3, "disagree": 0}, "mean_difference": 0.00333, "mean_absolute_difference_as_percent_of_the_mean_size": 9.8, "mean_absolute_difference_in_changes_between_atoms_as_percent_of_their_mean_size": 8.7}}, "median minutes for one hole on 32 CPUs, with each functional starting from the last one's orbitals": {"PBEsol": 4.3, "r²SCAN": 4.3, "HSE06": 31.1}, "run_times": ["single points of the ground state in VASP, in PBEsol, then r²SCAN, then HSE06, 2 runs (250 atoms): 2,597 to 3,022 s each on 32 vCPUs (Intel Xeon).", "single points with a core hole in VASP, in PBEsol, then r²SCAN, then HSE06, 19 runs (250 atoms): 1,555 to 3,916 s each on 32 vCPUs (AMD EPYC, Intel Xeon)."]}